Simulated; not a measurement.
{"formula": "Li3LaAs2", "space_group": "P-3m1", "property": "orbital make-up of the electronic states", "method": {"name": "r²SCAN, with Löwdin's projections of the states", "program": "our DFT code", "known_error": "In our tests on 61 crystals, our DFT code and VASP agreed within 0.05 eV on a centre and 1 point on a share nine times in ten, but another choice of orbitals often changes a share by 10 to 60% of itself, and typically moves a centre by 0.1 eV, or by 0.3 for an early metal's d and 0.7 for a metal's p."}, "notes": ["Our DFT code projects the states on free atoms' orbitals, made orthogonal by Löwdin's method, and our own script averages over energy, so counts and shares are approximate.", "A shell's centre is the mean energy of the middle 80% of its filled states, over all its element's atoms, and its marks are the means around their 10% and 90% points. Its count includes its share of the bonds, so a formally empty shell has one too.", "Energies are from the valence-band top, and states are counted down to −12 eV, or −17 for La 5d, As 4s and As 4p. A shell may have gaps between its marks, so its centre is a mean and needn't be a level. Weight in a distant band can pull a mark far out, and the centre too.", "The shares of the highest filled and the lowest empty state are means over any states that are degenerate with them. Those within 0.3 eV can differ, since a flatter band nearby can outweigh that state.", "The rest of the states lies in shells that aren't named, such as most elements' outer s, or in no orbital, as between the atoms. Most metals' empty p shells aren't projected on, so their neighbours' counts and shares take in part of that weight.", "The d shell of La is wide enough to take in part of the neighbours' states, so its weight in the filled states can be too high.", "The f shell of La is empty in the free atom, so its count is mixed in from other states, and its weight in the filled states depends much on the projection."], "values": {"filled_shells": {"La 5d": {"electrons_per_atom": 2.0, "centre_eV": null, "lower_mark_eV": null, "upper_mark_eV": -0.9}, "La 4f": {"electrons_per_atom": 0.2, "centre_eV": -1.15, "lower_mark_eV": -3.9, "upper_mark_eV": -0.4}, "As 4s": {"electrons_per_atom": 1.6, "centre_eV": -9.78, "lower_mark_eV": -10.1, "upper_mark_eV": -9.1}, "As 4p": {"electrons_per_atom": 4.4, "centre_eV": -1.77, "lower_mark_eV": -3.0, "upper_mark_eV": -0.7}}, "shares_within_0.3_eV_of_the_valence_band_top_percent": {"As 4p": 83, "La 4f": 9, "La 5d": 5, "the rest": 3}, "shares_within_0.3_eV_of_the_conduction_band_bottom_percent": {"La 5d": 76, "As 4p": 10, "La 4f": 2, "the rest": 11}, "shares_of_the_highest_filled_state_percent": {"As 4p": 82, "La 4f": 14, "the rest": 4}, "shares_of_the_lowest_empty_state_percent": {"La 5d": 84, "As 4p": 5, "the rest": 11}}, "structure": {"cell": {"a": 4.348, "c": 7.061}, "sites": [["Li", "1a", 0, 0, 0], ["Li", "2d", "1/3", "2/3", 0.1385], ["La", "1b", 0, 0, 0.5], ["As", "2d", "1/3", "2/3", 0.7608]], "relaxed_in": "r²SCAN", "starting_structure": "a calculated one from the Materials Project"}, "ground_state": {"method": "r²SCAN", "program": "our DFT code", "energy_above_hull_meV_per_atom": 0, "magnetic_order": "none"}, "notes_on_the_results": {"notes": ["Part of La 5d lies far down, among the s bands, which pull its lower mark down to −8.4 eV, and can pull its centre too, which comes out at −2.36 eV, so neither is given as a value.", "The remaining notes are on the crystal's structure and ground state.", "At its size, the gap in r²SCAN is typically 20 to 40% too narrow, by our tests, and can be under half the real one."]}, "run_times": {"this_property": ["Our DFT code, r²SCAN single point with density of states (6 atoms, 256 k-points, 1,800-point k-mesh for the density of states): 17 s on 4 vCPUs (AMD EPYC)."]}}